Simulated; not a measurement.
{"fragment": "Al(acac)", "formula": "AlC5H7O2", "abbreviations": {"acac": "acetylacetonate, C5H7O2"}, "face": "Ru(0001)", "about": "Part of a network of reactions for the thermal atomic layer deposition of Ru on itself. The slab was cut from the crystal at rev-vdW-DF2's lattice (a = 2.711, c = 4.276 Å), and is 6.4 Å thick, with its lowest 50% of atoms held. In rev-vdW-DF2's tests of this slab with Cl, CO and an adatom, a finer k-mesh than the energies' moved an energy of adsorption by up to 0.01 eV (0.5%), a wider cell (where the site was the same) by 0.01 eV (0.6%), and more held layers by 0.07 eV (3.3%), where the percentages are of those energies' mean size.", "method": "Plane-wave PAW DFT. rev-vdW-DF2 made the structures and vibrations, from starts that learned potentials proposed, and r²SCAN+rVV10, optB88-vdW and RPBE are single points on those structures. optB88-vdW is close kin to rev-vdW-DF2, so their agreement shows little, and RPBE has no dispersion, so it binds large fragments too weakly. A star marks what is adsorbed. Each fragment is alone in its cell on a clean face, where a film that grows is crowded and rough. Energies are electronic, with no zero-point energy unless they say so. The slab is Ru64, with its lowest 32 atoms held, in a cell of 1.02 nm² by 27.5 Å, with a dipole correction. Its k-mesh is 2×2 shifted for structures and 3×3 shifted for energies, which are extrapolated from a Gaussian smearing of 0.2 eV. Each energy had a search for lower electronic states. rev-vdW-DF2's also tested for a magnet, and the other methods have spin only where it found one. Free molecules and solids were relaxed in rev-vdW-DF2 too, in cells and meshes of their own, and each method has one cutoff for them and the slab. Atoms count as bonded within 1.22 times the sum of their covalent radii plus 0.1 Å, and hollows of different stacking aren't told apart. Wavenumbers are with the slab held still, so by the reduced mass the stretch of a bond to one of its atoms is too low, by up to about half where that atom is much the lighter.", "search": "The learned potential PET-MAD relaxed 112 starts, which were made by docking it at random sites. It then tried 96 changes to the lowest. Another learned potential relaxed 144 more starts. DFT relaxed 5 of the proposed structures.", "known_errors": ["Against 9 binding energies of H, O and small molecules on Ru, Rh and Ir, derived from measurements, the mean absolute error was 0.33 eV (29% of the mean size) in rev-vdW-DF2, 0.49 (43%) in r²SCAN+rVV10, 0.33 (29%) in optB88-vdW and 0.29 (25%) in RPBE. In rev-vdW-DF2, all of them were too strong. RPBE's error is mostly that of NH₃ and two alkanes, which it binds too weakly or not at all. In rev-vdW-DF2, 7 differences between them of over 0.2 eV (0.61 on average) were 25% off, and 100% had the right sign. So rev-vdW-DF2 missed our pass mark (0.2 eV and 25%, with differences under 50% off and 85% right in sign). Trends between faces are barely tested. No measured case had a halogen, a precursor or a large ligand, or was on Mo or a compound.", "In all 26 whole reactions that were checked against tabulated enthalpies (of metal halides, carbonyls and RuO₄), all four methods put the way from the gaseous precursor to the film too far uphill, by a mean 1.6 to 1.9 eV a molecule (47% to 57% of the mean size). Their spread doesn't show this error, and how it's shared among the steps is unknown.", "A random 75 early fragments were searched again, about three times as hard and from another seed. In rev-vdW-DF2 that found a state over 0.1 eV lower (3% of a mean formation energy) in 6 of them, by at most 0.8 eV. The larger ones among them had had about 50 to 65 starts on PET-MAD, where later ones have 112."], "first_starts_that_became_something_else_on_PET-MAD": {"Al(CH3C(O)CC(CH3)O)* + H*": 8}, "formation_energy_eV": {"reaction": "Al(solid) + 5 CH4(g) + 2 H2O(g) → Al(acac)* + 8.5 H2(g)", "rev-vdW-DF2": 1.83, "r²SCAN+rVV10": 2.15, "optB88-vdW": 1.65, "RPBE": 4.87, "range": "3.22 eV, 123% of their mean size (0.50 eV without RPBE)", "signs": "agree"}, "in_rev-vdW-DF2": {"bonded": "Al to 3 Ru; C to 1 Ru (×3); O to 1 Ru (×2)", "bonds_to_the_slab_Å": {"Al1–Ru(s)": [2.48, 2.58, 2.74], "C6–Ru(s)": [2.23], "O7–Ru(s)": [2.15], "C8–Ru(s)": [2.25], "C10–Ru(s)": [2.25], "O15–Ru(s)": [2.28]}, "own_bonds_Å": {"C2–C6": 1.51, "Al1–O7": 1.84, "C6–O7": 1.44, "C6–C8": 1.47, "C8–C10": 1.43, "C10–C11": 1.51, "Al1–O15": 1.82, "C10–O15": 1.4}, "bader_charge_e": 0.05, "bader_charges_e": {"Al1": 1.75, "C2": 0.03, "C6": 0.34, "O7": -1.23, "C8": -0.12, "C10": 0.4, "C11": 0.03, "O15": -1.26}, "work_function_eV": {"clean": 5.3, "with_it": 4.26}, "d_band_centre_of_the_bonded_atoms_when_clean_eV": -1.46, "largest_move_of_a_slab_atom_Å": 0.13, "wavenumbers_cm-1": "89 109 124 158 179 228 248 255 260 273 294 328 346 374 385 457 487 562 588 660 781 798 852 921 989 993 1002 1033 1129 1177 1232 1344 1353 1379 1394 1414 1421 1428 2828 2887 2918 2982 3004 3022 3032", "poses_and_their_eV_above_it_on_the_structures_mesh": [["Al to 3 Ru; C to 1 Ru (×3); O to 1 Ru (×2)", 0.0], ["Al to 3 Ru; O to 1 Ru", 0.17], ["Al to 3 Ru", 0.18], ["Al to 3 Ru; C to 1 Ru (×4); O to 1 Ru (×2); H to 1 Ru", 0.18]], "structure_Å": "Al1 0.00 0.00 2.02; C2 2.80 -2.75 3.17; H3 2.42 -2.44 4.17; H4 3.73 -2.19 2.97; H5 3.04 -3.82 3.20; C6 1.76 -2.45 2.12; O7 1.52 -1.03 2.05; C8 0.51 -3.22 2.20; H9 0.63 -4.23 2.59; C10 -0.84 -2.73 2.20; C11 -1.91 -3.55 2.88; H12 -2.91 -3.35 2.44; H13 -1.98 -3.25 3.95; H14 -1.71 -4.63 2.82; O15 -1.18 -1.37 2.22; Ru(s) 1.21 -0.89 -0.08; Ru(s) -0.25 1.50 0.06; Ru(s) -1.64 -0.93 0.03; Ru(s) 2.44 -3.18 0.12; Ru(s) -0.29 -3.29 0.10"}, "run_times": ["a search for a fragment's poses with the learned potential PET-MAD (79 atoms): 603 s on 16 vCPUs (AMD EPYC).", "relaxations with a learned potential, and not DFT (79 atoms): 21 s on one shared H100.", "rev-vdW-DF2 relaxation of a slab, 6 runs (64 to 79 atoms): 29 to 597 s each on 16 vCPUs (AMD EPYC, Intel Xeon).", "rev-vdW-DF2 single point on a slab, with a search for lower electronic states, 3 runs (64 to 79 atoms): 17 to 1,729 s each on 16 vCPUs (AMD EPYC, Intel Xeon).", "r²SCAN+rVV10 single point on a slab, with a search for lower electronic states, 2 runs (64 to 79 atoms): 195 to 216 s each on 16 vCPUs (AMD EPYC).", "optB88-vdW single point on a slab, with a search for lower electronic states, 2 runs (64 to 79 atoms): 38 to 46 s each on 16 vCPUs (AMD EPYC).", "RPBE single point on a slab, with a search for lower electronic states, 2 runs (64 to 79 atoms): 31 to 45 s each on 16 vCPUs (AMD EPYC).", "rev-vdW-DF2 force constants of an adsorbate by finite differences in the DFT code, 3 runs (79 atoms): 436 to 999 s each on 16 vCPUs (AMD EPYC, Intel Xeon)."]}